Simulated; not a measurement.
{"series": "Mg–C pairs in conductors", "what_changes": "the host", "about": "These values are gathered from the members' own records, and the series may have further members that aren't given here. A pair of members is compared in the methods that have both. The methods disagree on it if two put it in opposite orders, each by more than any stated margin, and it's otherwise too close to tell if one is within that margin. Signs are counted likewise. A percentage is null where the mean size is within the margin. Agreement between methods doesn't show that they're right.", "quantities": [{"quantity": "the greatest binding energy among the forms calculated, positive where the two attract, in eV", "methods_and_checks": ["Plane-wave PAW DFT in VASP 6.6.1, at 0 K and with no zero-point energy, in one periodic supercell of the ideal crystal. The learned potential PET-MAD proposed starts, and r²SCAN relaxed them. PBEsol and RPBE are single points on those structures, scaled to each one's own volume, and might themselves prefer others. All three share r²SCAN's corrections for a denser k-mesh and for elastic images. Against five measured pairs of substitutional metals in Cu and Ag, r²SCAN's mean error is 0.03 eV (29%), and it missed our mark on their differences, so close members may be out of order. It binds six measured pairs with interstitial guests in Nb and Ta 8 to 80% too weakly, which met our mark for two interstitials, and missed it for an interstitial with a substitutional guest. Compounds haven't been checked. In three tests in Al and Cu, a larger cell moved r²SCAN's values by 0.001 to 0.08 eV (2 to 60%)."], "members": [{"member": "Cu, with Mg (in place of Cu) and C (between the sites)", "note": "r²SCAN's are 3.03 Å apart. Its own record lists doubts.", "r²SCAN": 0.139, "PBEsol": 0.143, "RPBE": 0.117}, {"member": "Mo, with Mg (in place of Mo) and C (between the sites)", "note": "r²SCAN's are 1.97 Å apart. Its own record lists doubts.", "r²SCAN": 0.277, "PBEsol": 0.232, "RPBE": 0.219}, {"member": "Ru, with Mg (in place of Ru) and C (between the sites)", "note": "r²SCAN's are 2.11 Å apart. Its own record lists doubts.", "r²SCAN": 0.378, "PBEsol": 0.321, "RPBE": 0.289}], "agreement": {"margin": 0.02, "all methods": {"on_each_member's_sign": {"agree": 3, "disagree": 0}, "on_each_pair's_order": {"agree": 3, "disagree": 0}}, "PBEsol against r²SCAN": {"on_each_member's_sign": {"agree": 3, "disagree": 0}, "on_each_pair's_order": {"agree": 3, "disagree": 0}, "mean_difference": -0.0327, "mean_absolute_difference_as_percent_of_the_mean_size": 13.4, "mean_absolute_difference_in_changes_between_members_as_percent_of_their_mean_size": 25.5}, "RPBE against r²SCAN": {"on_each_member's_sign": {"agree": 3, "disagree": 0}, "on_each_pair's_order": {"agree": 3, "disagree": 0}, "mean_difference": -0.0563, "mean_absolute_difference_as_percent_of_the_mean_size": 21.3, "mean_absolute_difference_in_changes_between_members_as_percent_of_their_mean_size": 28.0}}}, {"quantity": "the binding energy of the closest form calculated (r²SCAN's lowest of any within 0.15 Å of the least distance), positive where the two attract, in eV", "methods_and_checks": ["Plane-wave PAW DFT in VASP 6.6.1, at 0 K and with no zero-point energy, in one periodic supercell of the ideal crystal. The learned potential PET-MAD proposed starts, and r²SCAN relaxed them. PBEsol and RPBE are single points on those structures, scaled to each one's own volume, and might themselves prefer others. All three share r²SCAN's corrections for a denser k-mesh and for elastic images. Against five measured pairs of substitutional metals in Cu and Ag, r²SCAN's mean error is 0.03 eV (29%), and it missed our mark on their differences, so close members may be out of order. It binds six measured pairs with interstitial guests in Nb and Ta 8 to 80% too weakly, which met our mark for two interstitials, and missed it for an interstitial with a substitutional guest. Compounds haven't been checked. In three tests in Al and Cu, a larger cell moved r²SCAN's values by 0.001 to 0.08 eV (2 to 60%)."], "members": [{"member": "Cu, with Mg (in place of Cu) and C (between the sites)", "note": "r²SCAN's are 2.12 Å apart. Its own record lists doubts.", "r²SCAN": -0.031, "PBEsol": -0.086, "RPBE": -0.023}, {"member": "Mo, with Mg (in place of Mo) and C (between the sites)", "note": "r²SCAN's are 1.97 Å apart. Its own record lists doubts.", "r²SCAN": 0.277, "PBEsol": 0.188, "RPBE": 0.13}, {"member": "Ru, with Mg (in place of Ru) and C (between the sites)", "note": "r²SCAN's are 2.11 Å apart. Its own record lists doubts.", "r²SCAN": 0.378, "PBEsol": 0.321, "RPBE": 0.289}], "agreement": {"margin": 0.02, "all methods": {"on_each_member's_sign": {"agree": 3, "disagree": 0}, "on_each_pair's_order": {"agree": 3, "disagree": 0}}, "PBEsol against r²SCAN": {"on_each_member's_sign": {"agree": 3, "disagree": 0}, "on_each_pair's_order": {"agree": 3, "disagree": 0}, "mean_difference": -0.067, "mean_absolute_difference_as_percent_of_the_mean_size": 29.3, "mean_absolute_difference_in_changes_between_members_as_percent_of_their_mean_size": 8.3}, "RPBE against r²SCAN": {"on_each_member's_sign": {"agree": 3, "disagree": 0}, "on_each_pair's_order": {"agree": 3, "disagree": 0}, "mean_difference": -0.076, "mean_absolute_difference_as_percent_of_the_mean_size": 35.6, "mean_absolute_difference_in_changes_between_members_as_percent_of_their_mean_size": 37.9}}}]}